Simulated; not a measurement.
{"series": "Lone atoms going under hexagonal MoSi₂(10-11)", "what_changes": "the guest", "about": "These values are gathered from the members' own records, and the series may have further members that aren't given here. A pair of members is compared in the methods that have both. The methods disagree on it if two put it in opposite orders, each by more than any stated margin, and it's otherwise too close to tell if one is within that margin. Signs are counted likewise. A percentage is null where the mean size is within the margin. Agreement between methods doesn't show that they're right.", "quantities": [{"quantity": "the shallow state's energy over that on the face, in eV", "methods_and_checks": ["Plane-wave PAW DFT in VASP 6.6.1, with its usual datasets at 450 eV. rev-vdW-DF2 made the structures, from the proposals of the learned potential PET-MAD. RPBE, BEEF-vdW and r²SCAN+rVV10 are single points on those, with all lengths scaled to each one's own lattice. The face is an ideal one, in a small cell with no other defect, and energies are electronic unless they say otherwise. The shallow zone is the first 2 to 3 Å under the face, and the deep one the next as many. The values are for one atom going under, while any others stay on the face. Our check against measurements, mostly quoted ones, had only lone atoms in pure metals, with no halogen and only two on a lattice site. It added the interstitials' zero-point energies. For the deepest H's energy against the enthalpy of solution in the bulk, in 14 cases (H), rev-vdW-DF2 was off by a mean 0.11 eV (24% of their mean size), and by 21% in the changes between them, which met our mark. The first figure is 42% in RPBE, 52% in BEEF-vdW and 23% in r²SCAN+rVV10. For the face's state against the deepest, beside the enthalpy of segregation, in 15 cases (C, S, Si and H), rev-vdW-DF2 was off by a mean 0.29 eV (23% of their mean size), and by 56% in the changes between them, which missed our mark. The first figure is 25% in RPBE, 25% in BEEF-vdW and 30% in r²SCAN+rVV10. Those on a lattice site were off by 0.70 eV (50%) and 0.75 eV (79%), against measurements that we had marked beforehand as weak. For the barriers against measured ones, most of which are of diffusion in the bulk and were set beside the inner hop's, in 15 cases (C, H, N and O), rev-vdW-DF2 was off by a mean 0.24 eV (18% of their mean size), and by 34% in the changes between them, which missed our mark. The first figure is 17% in RPBE, 19% in BEEF-vdW and 19% in r²SCAN+rVV10."], "members": [{"member": "H", "rev-vdW-DF2": 1.11, "RPBE": 1.12, "BEEF-vdW": 1.14, "r²SCAN+rVV10": 1.19}, {"member": "B", "rev-vdW-DF2": 0.43, "RPBE": 0.47, "BEEF-vdW": 0.45, "r²SCAN+rVV10": 0.48}, {"member": "N", "rev-vdW-DF2": 1.03, "RPBE": 1.2, "BEEF-vdW": 1.15, "r²SCAN+rVV10": 1.16}, {"member": "O", "note": "The shallow state has one of the film's atoms 1.3 Å off its site, so its energy includes that rearrangement.", "rev-vdW-DF2": 2.35, "RPBE": 2.64, "BEEF-vdW": 2.57, "r²SCAN+rVV10": 2.54}, {"member": "F", "note": "The deep state isn't the lowest that was found. A structure with one of the film's atoms moved by over 1.5 Å lies 0.15 eV lower, in rev-vdW-DF2 on the structures' mesh, and such structures weren't sought for themselves. The top before the deep state is mainly a motion of other atoms than the one that goes in, so its prefactors are rough.", "rev-vdW-DF2": 4.44, "RPBE": 4.77, "BEEF-vdW": 4.72, "r²SCAN+rVV10": 4.65}, {"member": "P", "note": "The shallow state has one of the film's atoms 1.4 Å off its site, so its energy includes that rearrangement. The shallow state isn't the lowest that was found. A structure with one of the film's atoms moved by over 1.5 Å lies 3.21 eV lower, in rev-vdW-DF2 on the structures' mesh, and such structures weren't sought for themselves. The deep state isn't the lowest that was found. A structure with one of the film's atoms moved by over 1.5 Å lies 4.43 eV lower, in rev-vdW-DF2 on the structures' mesh, and such structures weren't sought for themselves.", "rev-vdW-DF2": 3.76, "RPBE": 3.8, "BEEF-vdW": 3.9, "r²SCAN+rVV10": 4.06}, {"member": "S", "note": "The shallow state has one of the film's atoms 1.3 Å off its site, so its energy includes that rearrangement. The shallow state isn't the lowest that was found. A structure with one of the film's atoms moved by over 1.5 Å lies 3.43 eV lower, in rev-vdW-DF2 on the structures' mesh, and such structures weren't sought for themselves. The deep state isn't the lowest that was found. A structure with one of the film's atoms moved by over 1.5 Å lies 4.75 eV lower, in rev-vdW-DF2 on the structures' mesh, and such structures weren't sought for themselves. The top before the shallow state has a minimum on its inner side that lies 0.24 eV under that side's state, so the barrier from there is that much higher.", "rev-vdW-DF2": 5.13, "RPBE": 5.32, "BEEF-vdW": 5.41, "r²SCAN+rVV10": 5.57}, {"member": "Cl", "note": "The shallow state isn't the lowest that was found. A structure with one of the film's atoms moved by over 1.5 Å lies 4.02 eV lower, in rev-vdW-DF2 on the structures' mesh, and such structures weren't sought for themselves. The deep state isn't the lowest that was found. A structure with one of the film's atoms moved by over 1.5 Å lies 3.80 eV lower, in rev-vdW-DF2 on the structures' mesh, and such structures weren't sought for themselves. The top before the shallow state isn't on PET-MAD's lowest route, which gave none in DFT, so it may be too high. Its highest saddle lay under one of the two states. The top before the shallow state may be too high, as another route couldn't be settled in DFT. Its highest saddle lay under one of the two states.", "rev-vdW-DF2": 7.38, "RPBE": 7.65, "BEEF-vdW": 7.83, "r²SCAN+rVV10": 8.1}], "agreement": {"margin": 0.05, "all methods": {"on_each_member's_sign": {"agree": 8, "disagree": 0}, "on_each_pair's_order": {"agree": 27, "disagree": 1}}, "RPBE against rev-vdW-DF2": {"on_each_member's_sign": {"agree": 8, "disagree": 0}, "on_each_pair's_order": {"agree": 27, "disagree": 1}, "mean_difference": 0.168, "mean_absolute_difference_as_percent_of_the_mean_size": 5.2, "mean_absolute_difference_in_changes_between_members_as_percent_of_their_mean_size": 5.2}, "BEEF-vdW against rev-vdW-DF2": {"on_each_member's_sign": {"agree": 8, "disagree": 0}, "on_each_pair's_order": {"agree": 27, "disagree": 0, "too_close_to_tell": 1}, "mean_difference": 0.192, "mean_absolute_difference_as_percent_of_the_mean_size": 6.0, "mean_absolute_difference_in_changes_between_members_as_percent_of_their_mean_size": 6.0}, "r²SCAN+rVV10 against rev-vdW-DF2": {"on_each_member's_sign": {"agree": 8, "disagree": 0}, "on_each_pair's_order": {"agree": 27, "disagree": 0, "too_close_to_tell": 1}, "mean_difference": 0.265, "mean_absolute_difference_as_percent_of_the_mean_size": 8.3, "mean_absolute_difference_in_changes_between_members_as_percent_of_their_mean_size": 8.7}}}, {"quantity": "the deep state's energy over that on the face, in eV", "methods_and_checks": ["Plane-wave PAW DFT in VASP 6.6.1, with its usual datasets at 450 eV. rev-vdW-DF2 made the structures, from the proposals of the learned potential PET-MAD. RPBE, BEEF-vdW and r²SCAN+rVV10 are single points on those, with all lengths scaled to each one's own lattice. The face is an ideal one, in a small cell with no other defect, and energies are electronic unless they say otherwise. The shallow zone is the first 2 to 3 Å under the face, and the deep one the next as many. The values are for one atom going under, while any others stay on the face. Our check against measurements, mostly quoted ones, had only lone atoms in pure metals, with no halogen and only two on a lattice site. It added the interstitials' zero-point energies. For the deepest H's energy against the enthalpy of solution in the bulk, in 14 cases (H), rev-vdW-DF2 was off by a mean 0.11 eV (24% of their mean size), and by 21% in the changes between them, which met our mark. The first figure is 42% in RPBE, 52% in BEEF-vdW and 23% in r²SCAN+rVV10. For the face's state against the deepest, beside the enthalpy of segregation, in 15 cases (C, S, Si and H), rev-vdW-DF2 was off by a mean 0.29 eV (23% of their mean size), and by 56% in the changes between them, which missed our mark. The first figure is 25% in RPBE, 25% in BEEF-vdW and 30% in r²SCAN+rVV10. Those on a lattice site were off by 0.70 eV (50%) and 0.75 eV (79%), against measurements that we had marked beforehand as weak. For the barriers against measured ones, most of which are of diffusion in the bulk and were set beside the inner hop's, in 15 cases (C, H, N and O), rev-vdW-DF2 was off by a mean 0.24 eV (18% of their mean size), and by 34% in the changes between them, which missed our mark. The first figure is 17% in RPBE, 19% in BEEF-vdW and 19% in r²SCAN+rVV10."], "members": [{"member": "H", "rev-vdW-DF2": 1.42, "RPBE": 1.43, "BEEF-vdW": 1.52, "r²SCAN+rVV10": 1.57}, {"member": "B", "rev-vdW-DF2": 1.17, "RPBE": 1.2, "BEEF-vdW": 1.2, "r²SCAN+rVV10": 1.25}, {"member": "N", "rev-vdW-DF2": 2.34, "RPBE": 2.57, "BEEF-vdW": 2.6, "r²SCAN+rVV10": 2.53}, {"member": "O", "note": "The shallow state has one of the film's atoms 1.3 Å off its site, so its energy includes that rearrangement.", "rev-vdW-DF2": 3.22, "RPBE": 3.54, "BEEF-vdW": 3.54, "r²SCAN+rVV10": 3.52}, {"member": "F", "note": "The deep state isn't the lowest that was found. A structure with one of the film's atoms moved by over 1.5 Å lies 0.15 eV lower, in rev-vdW-DF2 on the structures' mesh, and such structures weren't sought for themselves. The top before the deep state is mainly a motion of other atoms than the one that goes in, so its prefactors are rough.", "rev-vdW-DF2": 4.62, "RPBE": 4.94, "BEEF-vdW": 4.95, "r²SCAN+rVV10": 4.9}, {"member": "P", "note": "The shallow state has one of the film's atoms 1.4 Å off its site, so its energy includes that rearrangement. The shallow state isn't the lowest that was found. A structure with one of the film's atoms moved by over 1.5 Å lies 3.21 eV lower, in rev-vdW-DF2 on the structures' mesh, and such structures weren't sought for themselves. The deep state isn't the lowest that was found. A structure with one of the film's atoms moved by over 1.5 Å lies 4.43 eV lower, in rev-vdW-DF2 on the structures' mesh, and such structures weren't sought for themselves.", "rev-vdW-DF2": 5.52, "RPBE": 5.48, "BEEF-vdW": 5.54, "r²SCAN+rVV10": 5.68}, {"member": "S", "note": "The shallow state has one of the film's atoms 1.3 Å off its site, so its energy includes that rearrangement. The shallow state isn't the lowest that was found. A structure with one of the film's atoms moved by over 1.5 Å lies 3.43 eV lower, in rev-vdW-DF2 on the structures' mesh, and such structures weren't sought for themselves. The deep state isn't the lowest that was found. A structure with one of the film's atoms moved by over 1.5 Å lies 4.75 eV lower, in rev-vdW-DF2 on the structures' mesh, and such structures weren't sought for themselves. The top before the shallow state has a minimum on its inner side that lies 0.24 eV under that side's state, so the barrier from there is that much higher.", "rev-vdW-DF2": 7.1, "RPBE": 7.26, "BEEF-vdW": 7.41, "r²SCAN+rVV10": 7.81}, {"member": "Cl", "note": "The shallow state isn't the lowest that was found. A structure with one of the film's atoms moved by over 1.5 Å lies 4.02 eV lower, in rev-vdW-DF2 on the structures' mesh, and such structures weren't sought for themselves. The deep state isn't the lowest that was found. A structure with one of the film's atoms moved by over 1.5 Å lies 3.80 eV lower, in rev-vdW-DF2 on the structures' mesh, and such structures weren't sought for themselves. The top before the shallow state isn't on PET-MAD's lowest route, which gave none in DFT, so it may be too high. Its highest saddle lay under one of the two states. The top before the shallow state may be too high, as another route couldn't be settled in DFT. Its highest saddle lay under one of the two states.", "rev-vdW-DF2": 8.79, "RPBE": 9.05, "BEEF-vdW": 9.28, "r²SCAN+rVV10": 9.72}], "agreement": {"margin": 0.05, "all methods": {"on_each_member's_sign": {"agree": 8, "disagree": 0}, "on_each_pair's_order": {"agree": 28, "disagree": 0}}, "RPBE against rev-vdW-DF2": {"on_each_member's_sign": {"agree": 8, "disagree": 0}, "on_each_pair's_order": {"agree": 28, "disagree": 0}, "mean_difference": 0.161, "mean_absolute_difference_as_percent_of_the_mean_size": 4.0, "mean_absolute_difference_in_changes_between_members_as_percent_of_their_mean_size": 5.2}, "BEEF-vdW against rev-vdW-DF2": {"on_each_member's_sign": {"agree": 8, "disagree": 0}, "on_each_pair's_order": {"agree": 28, "disagree": 0}, "mean_difference": 0.233, "mean_absolute_difference_as_percent_of_the_mean_size": 5.4, "mean_absolute_difference_in_changes_between_members_as_percent_of_their_mean_size": 5.9}, "r²SCAN+rVV10 against rev-vdW-DF2": {"on_each_member's_sign": {"agree": 8, "disagree": 0}, "on_each_pair's_order": {"agree": 28, "disagree": 0}, "mean_difference": 0.35, "mean_absolute_difference_as_percent_of_the_mean_size": 8.2, "mean_absolute_difference_in_changes_between_members_as_percent_of_their_mean_size": 10.0}}}, {"quantity": "the barrier from the face to the shallow state, in eV", "methods_and_checks": ["Plane-wave PAW DFT in VASP 6.6.1, with its usual datasets at 450 eV. rev-vdW-DF2 made the structures, from the proposals of the learned potential PET-MAD. RPBE, BEEF-vdW and r²SCAN+rVV10 are single points on those, with all lengths scaled to each one's own lattice. The face is an ideal one, in a small cell with no other defect, and energies are electronic unless they say otherwise. The shallow zone is the first 2 to 3 Å under the face, and the deep one the next as many. The values are for one atom going under, while any others stay on the face. Our check against measurements, mostly quoted ones, had only lone atoms in pure metals, with no halogen and only two on a lattice site. It added the interstitials' zero-point energies. For the deepest H's energy against the enthalpy of solution in the bulk, in 14 cases (H), rev-vdW-DF2 was off by a mean 0.11 eV (24% of their mean size), and by 21% in the changes between them, which met our mark. The first figure is 42% in RPBE, 52% in BEEF-vdW and 23% in r²SCAN+rVV10. For the face's state against the deepest, beside the enthalpy of segregation, in 15 cases (C, S, Si and H), rev-vdW-DF2 was off by a mean 0.29 eV (23% of their mean size), and by 56% in the changes between them, which missed our mark. The first figure is 25% in RPBE, 25% in BEEF-vdW and 30% in r²SCAN+rVV10. Those on a lattice site were off by 0.70 eV (50%) and 0.75 eV (79%), against measurements that we had marked beforehand as weak. For the barriers against measured ones, most of which are of diffusion in the bulk and were set beside the inner hop's, in 15 cases (C, H, N and O), rev-vdW-DF2 was off by a mean 0.24 eV (18% of their mean size), and by 34% in the changes between them, which missed our mark. The first figure is 17% in RPBE, 19% in BEEF-vdW and 19% in r²SCAN+rVV10."], "members": [{"member": "H", "rev-vdW-DF2": 1.12, "RPBE": 1.13, "BEEF-vdW": 1.14, "r²SCAN+rVV10": 1.2}, {"member": "B", "rev-vdW-DF2": 1.19, "RPBE": 1.22, "BEEF-vdW": 1.22, "r²SCAN+rVV10": 1.31}, {"member": "N", "rev-vdW-DF2": 1.2, "RPBE": 1.32, "BEEF-vdW": 1.29, "r²SCAN+rVV10": 1.31}, {"member": "O", "note": "The shallow state has one of the film's atoms 1.3 Å off its site, so its energy includes that rearrangement.", "rev-vdW-DF2": 2.46, "RPBE": 2.71, "BEEF-vdW": 2.64, "r²SCAN+rVV10": 2.62}, {"member": "P", "note": "The shallow state has one of the film's atoms 1.4 Å off its site, so its energy includes that rearrangement. The shallow state isn't the lowest that was found. A structure with one of the film's atoms moved by over 1.5 Å lies 3.21 eV lower, in rev-vdW-DF2 on the structures' mesh, and such structures weren't sought for themselves. The deep state isn't the lowest that was found. A structure with one of the film's atoms moved by over 1.5 Å lies 4.43 eV lower, in rev-vdW-DF2 on the structures' mesh, and such structures weren't sought for themselves.", "rev-vdW-DF2": 4.46, "RPBE": 4.5, "BEEF-vdW": 4.61, "r²SCAN+rVV10": 4.84}, {"member": "S", "note": "The shallow state has one of the film's atoms 1.3 Å off its site, so its energy includes that rearrangement. The shallow state isn't the lowest that was found. A structure with one of the film's atoms moved by over 1.5 Å lies 3.43 eV lower, in rev-vdW-DF2 on the structures' mesh, and such structures weren't sought for themselves. The deep state isn't the lowest that was found. A structure with one of the film's atoms moved by over 1.5 Å lies 4.75 eV lower, in rev-vdW-DF2 on the structures' mesh, and such structures weren't sought for themselves. The top before the shallow state has a minimum on its inner side that lies 0.24 eV under that side's state, so the barrier from there is that much higher.", "rev-vdW-DF2": 5.18, "RPBE": 5.36, "BEEF-vdW": 5.46, "r²SCAN+rVV10": 5.69}, {"member": "Cl", "note": "The shallow state isn't the lowest that was found. A structure with one of the film's atoms moved by over 1.5 Å lies 4.02 eV lower, in rev-vdW-DF2 on the structures' mesh, and such structures weren't sought for themselves. The deep state isn't the lowest that was found. A structure with one of the film's atoms moved by over 1.5 Å lies 3.80 eV lower, in rev-vdW-DF2 on the structures' mesh, and such structures weren't sought for themselves. The top before the shallow state isn't on PET-MAD's lowest route, which gave none in DFT, so it may be too high. Its highest saddle lay under one of the two states. The top before the shallow state may be too high, as another route couldn't be settled in DFT. Its highest saddle lay under one of the two states.", "rev-vdW-DF2": 7.59, "RPBE": 7.84, "BEEF-vdW": 8.07, "r²SCAN+rVV10": 8.28}], "agreement": {"margin": 0.05, "all methods": {"on_each_member's_sign": {"agree": 7, "disagree": 0}, "on_each_pair's_order": {"agree": 20, "disagree": 0, "too_close_to_tell": 1}}, "RPBE against rev-vdW-DF2": {"on_each_member's_sign": {"agree": 7, "disagree": 0}, "on_each_pair's_order": {"agree": 20, "disagree": 0, "too_close_to_tell": 1}, "mean_difference": 0.126, "mean_absolute_difference_as_percent_of_the_mean_size": 3.8, "mean_absolute_difference_in_changes_between_members_as_percent_of_their_mean_size": 4.2}, "BEEF-vdW against rev-vdW-DF2": {"on_each_member's_sign": {"agree": 7, "disagree": 0}, "on_each_pair's_order": {"agree": 20, "disagree": 0, "too_close_to_tell": 1}, "mean_difference": 0.176, "mean_absolute_difference_as_percent_of_the_mean_size": 5.3, "mean_absolute_difference_in_changes_between_members_as_percent_of_their_mean_size": 6.4}, "r²SCAN+rVV10 against rev-vdW-DF2": {"on_each_member's_sign": {"agree": 7, "disagree": 0}, "on_each_pair's_order": {"agree": 20, "disagree": 0, "too_close_to_tell": 1}, "mean_difference": 0.293, "mean_absolute_difference_as_percent_of_the_mean_size": 8.8, "mean_absolute_difference_in_changes_between_members_as_percent_of_their_mean_size": 9.4}}}]}